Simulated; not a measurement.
{"film": "amorphous In–Ga–Zn oxide (In:Ga:Zn = 1:1:2)", "defect": "one added H", "method": "Plane-wave PAW DFT in VASP 6.6.1, with the potentials In_d, Ga_d_GW, Zn, O and H, at 450 eV, in a periodic amorphous cell of about 72 metal atoms, made self-consistent at the one k-point (¼, ¼, ¼). Each run begins with a rough one in PBEsol, which in a charged cell gives a BRMIX warning, as it starts from neutral atoms. Every run is a single point at a structure that r²SCAN relaxed in our DFT code, in a cell that a learned potential had quenched. A defect's structure is a minimum from a search about one site. It needn't be the lowest there, nor its charge the stable one. The cell has one defect for about 100 O, and a uniform background cancels any charge. Its O are matched to the perfect film's by the least movement, which also names any vacant site, and a distance from the defect is from the nearest of that site and its H. r²SCAN and LAK are meta-GGAs, and HSE06 is a screened hybrid. A shift is a core electron's binding energy, as XPS sees it, less its element's mean in the perfect cell. An initial-state shift has no hole, and is that of the depth of r²SCAN's 1s level, for the metals too. A shift with the hole comes from the cost in total energy of taking an electron from one atom's O 1s, In 3d, Ga 2p or Zn 2p shell and out of the cell, while the valence electrons relax, without spin, and the atoms and the other core electrons are held. That cost less the 1s level's depth is set against its mean over eight O, or two atoms of that metal, drawn at random from the perfect cell, and the difference is added to the initial-state shift. A defect's cell is aligned with the perfect one on the levels of the half of the atoms that lie furthest from the defect. The atoms described are any hydroxyl's O, the nearest metal to any H on metal and, where electrons are trapped, the nearby metal or pair of metals whose spheres gain most s electrons in r²SCAN. Beside an H, those must also match the metals that hold the electrons in our DFT code. If that leaves no O or no metal, the most changed one is added, which is that within 4 Å whose 1s level the defect moves most, up or down. In, Ga and Zn count as bonded to O within 2.65, 2.35 and 2.5 Å, and to H within 2.45, 2.2 and 2.25, and H to O within 1.3.", "film's_making": "The film is modelled by 8 cubic, periodic and stoichiometric cells of 162 atoms, with no surface and no hydrogen of their own. A learned potential cooled each from a melt, at 30 K/ps from 1,900 to 700 K, at no pressure. Most compositions were cooled more slowly, but those like this one then tend to crystallise. r²SCAN relaxed the cells to zero pressure, though a cube keeps a shear stress of about 1 GPa, and aged them: it put a vacancy (neutral, and +2) or a proton at each O, or a hydride beside each metal atom, relaxed, undid that and relaxed again, and kept any form that was over 0.04 eV lower with no O–O or metal–metal bond. A wider search can still find lower ones. A sputtered or ALD film isn't made so, and its structure may differ.", "known_errors": "An initial-state shift can have the wrong sign beside a defect: in our first 450 or so defects, r²SCAN's hole added 0.4 to 1.0 eV at a hydroxyl, and took 0.3 to 1.0 eV from a metal with trapped electrons, 0.2 ± 0.1 from a hydride's metal and 0.1 ± 0.2 from an O beside a vacancy. Beside a charged defect that was alone, with no free carriers, the shifts would be roughly 0.2 eV higher for each positive charge and lower for each negative one, which can be 100% of them, and that isn't added. The few drawn atoms leave the zero of the shifts with a hole unsure by about 0.04 eV, or 8% of a shift of 0.5 eV. In five defects' cells, a cutoff of 600 eV or four k-points moved r²SCAN's shifts by at most 0.01 eV, or 2% of their mean size. Between gases, such shifts were within about 5% of those of PySCF with all electrons, though each metal had only two or three gases. No larger cell was tried, and no second code has repeated a film.", "lab_check": "Against hydroxyls' measured O 1s shifts in eight crystalline hydroxides and oxyhydroxides, r²SCAN's were 14% (0.16 eV) off on average, mostly too small, which passes our bar of 25%. LAK's and HSE06's were 12% off. In amorphous InGaZnO₄, ZnGa₂O₄ and ZnAl₂O₄, seven separations of O 1s from a metal's line, less the same in that metal's own oxide, were 92% (0.23 eV) off in r²SCAN, which misses that bar, though the sources themselves scatter by 0.1 to 0.3 eV. The shifts of metal–metal bonds in GaSe and InSe had the right sign and were 33% too small, but are too few for a test. No shift at a vacancy or a hydride was checked.", "series": "XPS shifts: added H atoms in amorphous In–Ga–Zn oxide (In:Ga:Zn = 1:1:2)", "cell": {"name": "cell 4, site 85", "atoms_with_no_defect": "In18 Ga18 Zn36 O90", "side_Å": 12.73, "film's_density_g/cm³": 5.67}, "charge": "−1", "hydrogen_is": "H on metal", "atoms_within_4_Å_of_the_defect_or_described_below,_by_their_numbers_in_this_cell,_xyz_in_Å": "H 162: 0.00 0.00 0.00; Zn 48: -0.59 -0.40 -1.51; Zn 51: 1.01 1.50 0.43; In 7: -1.79 0.42 1.13; O 109: 1.16 0.26 2.15; O 118: -2.10 1.03 -0.89; O 97: 2.13 1.01 -1.07; O 99: -1.30 -1.56 1.61; Zn 68: 0.64 -1.61 2.12; O 144: -0.97 2.23 1.64; O 141: -1.46 -2.07 -1.49; O 145: 0.04 0.43 -3.13; O 101: 0.14 3.00 -1.17; Ga 35: -1.67 2.80 -1.31; In 8: -1.43 -3.33 0.13; In 2: 1.41 2.08 -2.74; O 148: 1.59 3.18 1.42; O 155: 2.29 -2.53 1.76; Zn 54: 3.77 0.79 -0.21", "about_this_form": ["This form came from a search for H on metal, which usually isn't the lowest at this charge: in r²SCAN a hydroxyl beside a metal–metal bond is often lower."], "atoms": [{"line": "O 1s of atom 118", "is": "the most changed O within 4 Å", "neighbours_(and_how_many_O_each_metal_has)": "Ga at 1.87 Å (4 O), Zn at 1.91 Å (5 O), In at 2.13 Å (4 O), Zn at 2.16 Å (3 O)", "from_the_defect_Å": 2.5, "in_the_perfect_film": "Ga at 1.91 Å (4 O), Zn at 2.04 Å (3 O), Zn at 2.05 Å (5 O), In at 2.15 Å (4 O)", "moved_from_there_Å": 0.32, "initial-state_shift_in_r²SCAN_eV": 0.24, "of_which_the_change_from_the_perfect_film_eV": -0.56, "shift_with_the_hole_eV": {"r²SCAN": 0.2, "LAK": 0.2, "HSE06": 0.22}}, {"line": "Zn 2p of atom 48", "is": "the nearest metal to an H on metal", "neighbours": "O at 1.88, 1.93 and 2.16 Å; H at 1.67 Å; nearest metal In at 3.00 Å", "from_the_defect_Å": 1.67, "in_the_perfect_film": "O at 1.82, 1.86 and 2.04 Å; nearest metal Zn at 2.96 Å", "moved_from_there_Å": 0.32, "initial-state_shift_in_r²SCAN_eV": 0.41, "of_which_the_change_from_the_perfect_film_eV": -0.46, "shift_with_the_hole_eV": {"r²SCAN": -0.01, "LAK": -0.05, "HSE06": 0.01}}], "other_atoms_within_4_Å": {"columns": "the atom (and its neighbours), its distance from the defect in Å, its initial-state shift in r²SCAN, and the change in that from the perfect film, in eV", "rows": ["Zn 51 (5 O and 1 H, was 5 O) 1.86 -0.02 -0.07", "In 7 (4 O and 1 H, was 4 O) 2.15 0.39 -0.28", "O 109 (GaZn2) 2.46 -0.29 -0.18", "O 97 (InZn2) 2.59 -0.89 -0.42", "O 99 (In3Zn) 2.59 0.48 -0.20", "Zn 68 (4 O) 2.74 0.29 -0.06", "O 144 (In3Zn) 2.93 -0.05 -0.29", "O 141 (InZn2) 2.94 -0.67 -0.29", "O 145 (In2Zn2) 3.16 0.31 -0.19", "O 101 (InGaZn2) 3.23 -0.07 -0.20", "Ga 35 (4 O) 3.51 0.08 -0.29", "In 8 (6 O) 3.63 -0.12 -0.05", "In 2 (6 O) 3.71 -0.45 -0.20", "O 148 (InGaZn2) 3.83 -0.19 -0.09", "O 155 (Ga2Zn) 3.84 0.06 -0.01", "Zn 54 (4 O) 3.85 -0.15 -0.05"]}, "initial-state_shifts_in_r²SCAN_of_the_cell's_90_O": {"mean_change_from_the_perfect_film_of_the_10_within_4_Å_eV": -0.24, "greatest_eV": {"here": 0.77, "at_the_same_sites_in_the_perfect_film": 0.8}, "number_over_+0.8_eV": {"here": 0, "at_the_same_sites_in_the_perfect_film": 0}}, "rough_addition_to_the_shifts_beside_the_defect_if_it_were_alone,_with_no_background_or_free_carriers,_as_a_point_charge_in_the_film's_calculated_static_permittivity_eV": -0.23, "mean_seconds_for_one_hole_on_16_vCPUs,_with_the_last_two_starting_from_r²SCAN's_orbitals": {"the start in PBEsol": 236, "r²SCAN": 415, "LAK": 450, "HSE06": 2558}, "run_times": ["r²SCAN ground state, with core levels and field gradients, in VASP, 2 runs (162 to 163 atoms): 566 to 636 s each on 16 vCPUs (Intel Xeon).", "single points with a core hole in r²SCAN, then LAK, then HSE06, in VASP, 2 runs (163 atoms): 3,177 to 4,144 s each on 16 vCPUs (AMD EPYC).", "LAK ground state, with core levels and field gradients, in VASP (163 atoms): 872 s on 16 vCPUs (AMD EPYC).", "HSE06 ground state, with core levels and field gradients, in VASP (163 atoms): 3,721 s on 16 vCPUs (AMD EPYC)."]}